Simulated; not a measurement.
{"formula": "In2SnI8", "space_group": "C2/m", "property": "Bader charges", "method": {"name": "r²SCAN+rVV10, with Bader's analysis of the density", "program": "our DFT code", "known_error": "In our tests on over 100 crystals, our DFT code's and VASP's mean charges of an element differed by 0.01 e in the median, and by about 0.3 e at most, in perchlorates, where our DFT code's match a calculation with all the electrons."}, "notes": ["A Bader charge is not an oxidation state: in a salt it's usually smaller, and in an alloy it also counts how the atoms share the space.", "Our own script averages the atoms' charges, and gives any maximum of the density on a bond between two like atoms of a non-metal or metalloid to those atoms.", "The values leave out spin–orbit coupling.", "The remaining notes are on the crystal's structure and ground state.", "The gap of a halide in r²SCAN+rVV10 is typically 25 to 35% too narrow, by our tests."], "caution": "The crystal's structure or ground state is in some doubt; see the notes after the results.", "values": {"mean_charges_e": {"In": 1.14, "Sn": 0.98, "I": -0.41}, "mean_basin_volumes_Å3": {"In": 21.6, "Sn": 25.2, "I": 50.7}}, "structure": {"cell": {"a": 15.348, "b": 8.672, "c": 7.186, "beta": 92.52}, "sites": [["In", "4i", 0.1777, 0, 0.6152], ["Sn", "2a", 0, 0, 0], ["I", "4i", 0.1822, 0, 0.2332], ["I", "4i", 0.3433, 0, 0.7536], ["I", "8j", 0.0834, 0.2497, 0.7393]], "relaxed_in": "r²SCAN+rVV10", "starting_structure": "a calculated one, made by putting other elements into a structure from the Materials Project or the Crystallography Open Database and relaxing it with the learned potential PET-OMat"}, "ground_state": {"method": "r²SCAN+rVV10", "program": "our DFT code", "energy_above_hull_meV_per_atom": 28, "magnetic_order": "none"}, "notes_on_the_results": {"notes": ["The remaining notes are on the crystal's structure and ground state.", "Another structure of this formula, one from Alexandria in space group C2/c, lies 10 meV per atom below the crystal."]}, "run_times": {"this_property": ["Our DFT code, r²SCAN+rVV10 single point with Bader charges (11 atoms, 90 k-points): 16 s on 16 vCPUs (Intel Xeon)."]}}